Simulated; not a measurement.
{"material": "amorphous SiO₂/largely crystalline HfO₂ with an oxide layer of 50% Ce and 50% Ti", "family": "dipole layers between amorphous silica and largely crystalline hafnia", "design": {"dopant": "Ti", "codopant": "Ce", "share": 50}, "added_cations_1e14_per_cm2": {"Ce": 3.63, "Ti": 3.63}, "method": "Learned potentials made this structure. NEP89 quenched the two films, and PET-MAD relaxed them, and then, with every mass set to 25 u, melted the middle of the stack at 5000 K, held it at 3200 K for 4.5 ps, cooled it to 1400 K in 9 ps and then to 100 K, and relaxed it. r²SCAN at 500 eV (PAW, Γ point, dipole correction) then relaxed it for up to 12 steps, towards 0.12 eV/Å. Atoms tagged 0 stayed where the potentials put them, and those tagged 2 moved as one body. The undoped stacks' and crystalline oxides' values were calculated beforehand in the DFT code, with the same PAW files. A threshold shift is the vacuum step of a blank, which is the same stack with a layer of HfO₂, less this stack's.", "check_against_measurements": "This method missed its check: for six elements, differences between mean shifts were 0.32 V off, where 0.25 was allowed and predicting no change gives 0.44. That supports a large change's direction, and not its size. The other quantities are unchecked. No measured shift was compared for Ce. Measured with Ti alone, in other stacks: about +0.25 V for 1 nm of its oxide (Maeng et al., Applied Physics Letters 96, 082905, 2010).", "limits": "There is no silicon channel, gate metal or fixed charge, and the layer was put at the interface by hand. The potentials have no explicit long-range electrostatics. PET-MAD's energies favour large dipoles more than r²SCAN's do, so it probably exaggerates differences between layers. The slab's free faces can set its gap. The melt's height is fixed by an assumed volume for each oxide, which the added thickness mostly repeats.", "note": "This is one small glass. Its step scatters from glass to glass by 0.6 to 1.2 V, depending on the layer, so only the mean of many is a prediction. A state's shares are as the DFT code divides it among the atoms, and another division would give other shares.", "zero_of_the_shifts": "The blank only adds HfO₂ to HfO₂, which should shift nothing, yet its vacuum step lies 0.26 ± 0.05 V from that of the stack with no layer, for an unknown cause. So the zero of these shifts is unsure by about that much, and those from the blank were mostly more negative than the measured ones.", "threshold_shift_of_all_cells_V": {"mean": -0.348, "standard_error": 0.055, "cells": 124, "mean_from_the_stack_with_no_layer": -0.085}, "r2SCAN": {"vacuum_step_hafnia_less_silica_eV": -0.702, "slab_gap_eV": 0.981, "highest_filled_state_shares": {"O": 0.96, "Si": 0.0, "Hf": 0.04, "Ce": 0.0, "Ti": 0.0}, "lowest_empty_state_shares": {"O": 0.04, "Si": 0.0, "Hf": 0.0, "Ce": 0.96, "Ti": 0.0}, "threshold_shift_V": -0.818, "largest_force_left_eV_per_angstrom": 0.077, "dopants": {"Ce": {"effective_coordination_number": 4.7, "oxygen_bond_angstrom": 2.224, "share_of_its_oxygens_on_Si": 0.35, "share_of_its_oxygens_on_Hf": 0.65}, "Ti": {"effective_coordination_number": 4.68, "oxygen_bond_angstrom": 1.896, "share_of_its_oxygens_on_Si": 0.2, "share_of_its_oxygens_on_Hf": 0.7}}, "Si_O_Si_bridges": 41, "oxygens_on_one_Si": 14, "O_O_bonds": 0}, "structure_from_the_learned_potentials": {"cell_angstrom": [10.5, 10.5, 29.0], "elements": "O Si O Si O O O Si O O Si Si O O Si Si O Si O Si O O O O O O Si O O Si Si O Si O O O O O O O O O Si O Si Si Si Si O O O O O O O O Si Si O O O O Si Si O O Si O O O O Si O O Hf O Hf O O O O O O O Hf Hf O Hf O O O O O O O O O O O Hf O Hf O O O Hf Hf O Hf O Hf O O O O Hf O O O O O Hf Hf Hf O Hf O Hf O O O O O Hf Hf O Hf Hf Hf O Hf O Hf O Ce Ce Ce O O O O O O Ti O Ti Ti O O O O O O O Ti O O Ce", "tags": "100110101110011100010110001110011100100000011001011110001000101100111110121121111111111222122111222222212111222122212121222111112221211222211122111111111111111111111111", "positions_angstrom": [[7.863, 2.791, 11.167], [8.084, 5.656, 6.456], [2.458, 1.23, 7.652], [1.503, 1.939, 10.792], [4.065, 6.209, 9.815], [4.621, 7.228, 5.361], [2.321, 2.944, 9.786], [8.967, 0.831, 7.04], [6.515, 6.999, 12.396], [5.805, 8.392, 10.409], [6.254, 2.754, 11.001], [7.81, 8.662, 6.657], [7.625, 8.585, 8.291], [8.42, 6.787, 10.579], [3.138, 6.503, 11.13], [6.681, 9.304, 9.424], [8.011, 5.58, 8.084], [2.859, 3.557, 5.623], [8.404, 7.239, 6.129], [8.164, 7.154, 12.156], [5.014, 1.647, 7.099], [8.387, 8.725, 12.393], [10.422, 2.206, 10.556], [6.356, 9.006, 6.025], [0.539, 3.223, 7.82], [4.599, 8.04, 7.824], [9.388, 3.316, 11.08], [9.435, 4.51, 10.04], [8.874, 6.295, 13.293], [5.016, 5.669, 5.775], [3.93, 6.607, 8.251], [7.527, 10.282, 10.409], [1.231, 7.402, 9.068], [2.771, 5.241, 12.049], [9.648, 1.973, 6.092], [4.716, 5.544, 7.353], [1.637, 0.506, 10.096], [10.43, 6.488, 8.808], [6.643, 5.344, 5.691], [5.637, 10.237, 8.614], [2.336, 6.854, 8.008], [2.965, 3.714, 7.234], [6.07, 1.26, 8.246], [5.684, 4.216, 11.331], [5.468, 8.218, 11.981], [10.417, 3.417, 6.302], [4.815, 8.59, 6.295], [1.354, 9.356, 19.3], [9.85, 0.458, 8.335], [9.998, 9.809, 10.76], [9.868, 3.58, 12.6], [1.942, 2.002, 12.357], [1.774, 7.186, 10.589], [3.967, 4.629, 5.028], [7.546, 1.38, 7.598], [0.984, 8.976, 8.9], [8.663, 10.093, 11.582], [3.644, 0.997, 6.51], [3.87, 9.921, 6.08], [9.304, 4.615, 6.071], [5.655, 1.819, 12.229], [1.226, 3.705, 5.319], [9.023, 5.893, 9.349], [2.088, 1.097, 13.771], [8.76, 9.914, 6.252], [3.258, 1.998, 5.263], [0.311, 10.284, 9.472], [5.636, 9.535, 12.899], [5.887, 2.228, 9.527], [3.57, 4.846, 19.611], [3.741, 4.339, 14.387], [2.073, 2.758, 8.187], [1.689, 8.194, 20.368], [3.144, 9.108, 22.15], [8.623, 2.342, 13.829], [4.664, 4.733, 17.029], [1.391, 7.993, 22.436], [8.296, 7.936, 20.099], [9.834, 1.486, 15.129], [7.489, 4.865, 16.833], [7.044, 1.093, 14.619], [6.118, 2.585, 18.053], [4.517, 2.42, 20.274], [8.477, 2.059, 17.337], [2.733, 1.512, 19.745], [3.071, 6.696, 19.812], [0.786, 0.252, 19.915], [10.142, 0.08, 23.538], [8.391, 4.178, 23.965], [4.89, 4.177, 23.972], [6.194, 4.763, 19.337], [8.393, 1.372, 23.913], [1.394, 9.432, 23.962], [4.941, 7.486, 20.213], [9.226, 9.432, 16.227], [3.258, 2.484, 18.038], [10.141, 9.108, 22.149], [8.39, 9.43, 23.964], [4.891, 6.62, 23.915], [3.143, 5.328, 23.541], [10.139, 1.33, 21.954], [3.144, 0.077, 23.541], [1.388, 6.622, 23.907], [8.641, 2.663, 20.154], [1.388, 1.373, 23.911], [9.654, 1.261, 19.084], [8.482, 5.587, 15.184], [7.265, 3.92, 13.998], [6.642, 0.078, 23.541], [3.144, 3.858, 22.15], [8.39, 2.742, 22.439], [8.61, 5.321, 19.652], [6.638, 3.859, 22.151], [3.143, 1.331, 21.959], [4.892, 9.429, 23.968], [0.189, 2.837, 16.448], [6.636, 6.582, 21.959], [8.469, 10.29, 18.769], [6.639, 9.109, 22.148], [1.306, 2.853, 20.277], [10.141, 6.58, 21.954], [8.39, 7.993, 22.438], [6.64, 5.327, 23.542], [10.423, 4.598, 19.999], [5.715, 10.094, 17.133], [8.726, 8.465, 18.056], [4.685, 7.488, 16.105], [6.598, 1.25, 16.652], [1.394, 4.18, 23.964], [3.143, 6.581, 21.957], [4.895, 1.372, 23.917], [9.711, 4.005, 15.108], [8.393, 6.619, 23.908], [3.541, 3.286, 16.112], [6.812, 6.638, 19.879], [10.143, 3.856, 22.149], [4.892, 7.991, 22.44], [1.393, 2.742, 22.437], [10.142, 5.328, 23.538], [2.793, 10.067, 18.801], [7.816, 3.742, 18.461], [0.256, 8.598, 18.354], [4.891, 2.741, 22.441], [6.64, 1.333, 21.957], [1.136, 6.702, 16.87], [1.468, 4.635, 13.736], [5.508, 4.947, 13.314], [1.941, 2.269, 14.965], [0.996, 10.469, 14.026], [2.918, 7.431, 17.954], [9.477, 6.749, 16.617], [1.137, 5.86, 19.19], [1.695, 9.064, 16.147], [5.843, 6.197, 16.67], [6.882, 7.292, 17.897], [4.709, 3.675, 18.929], [0.202, 10.29, 15.798], [4.021, 7.493, 12.112], [8.772, 0.824, 12.567], [1.188, 6.345, 14.634], [1.668, 4.311, 16.353], [10.113, 3.626, 18.247], [4.907, 1.876, 15.595], [6.525, 6.243, 14.976], [5.422, 0.735, 13.642], [0.494, 1.005, 17.349], [3.592, 0.499, 13.827], [3.789, 9.225, 16.796]]}, "structure_after_r2SCAN": {"cell_angstrom": [10.5, 10.5, 29.0], "elements": "O Si O Si O O O Si O O Si Si O O Si Si O Si O Si O O O O O O Si O O Si Si O Si O O O O O O O O O Si O Si Si Si Si O O O O O O O O Si Si O O O O Si Si O O Si O O O O Si O O Hf O Hf O O O O O O O Hf Hf O Hf O O O O O O O O O O O Hf O Hf O O O Hf Hf O Hf O Hf O O O O Hf O O O O O Hf Hf Hf O Hf O Hf O O O O O Hf Hf O Hf Hf Hf O Hf O Hf O Ce Ce Ce O O O O O O Ti O Ti Ti O O O O O O O Ti O O Ce", "tags": "100110101110011100010110001110011100100000011001011110001000101100111110121121111111111222122111222222212111222122212121222111112221211222211122111111111111111111111111", "positions_angstrom": [[7.795, 2.752, 11.164], [8.084, 5.656, 6.456], [2.458, 1.23, 7.652], [1.409, 1.938, 10.75], [4.037, 6.181, 9.812], [4.621, 7.228, 5.361], [2.282, 2.94, 9.792], [8.967, 0.831, 7.04], [6.459, 6.95, 12.342], [5.738, 8.363, 10.37], [6.188, 2.729, 10.99], [7.81, 8.662, 6.657], [7.625, 8.585, 8.291], [8.386, 6.821, 10.542], [3.094, 6.46, 11.117], [6.654, 9.277, 9.417], [8.011, 5.58, 8.084], [2.859, 3.557, 5.623], [8.404, 7.239, 6.129], [8.105, 7.102, 12.13], [5.014, 1.647, 7.099], [8.374, 8.659, 12.42], [10.34, 2.21, 10.477], [6.356, 9.006, 6.025], [0.539, 3.223, 7.82], [4.599, 8.04, 7.824], [9.311, 3.291, 11.069], [9.377, 4.53, 10.084], [8.765, 6.167, 13.232], [5.016, 5.669, 5.775], [3.93, 6.607, 8.251], [7.491, 10.22, 10.433], [1.227, 7.403, 9.059], [2.766, 5.186, 12.042], [9.648, 1.973, 6.092], [4.716, 5.544, 7.353], [1.588, 0.501, 10.091], [10.43, 6.488, 8.808], [6.643, 5.344, 5.691], [5.637, 10.237, 8.614], [2.336, 6.854, 8.008], [2.965, 3.714, 7.234], [6.07, 1.26, 8.246], [5.626, 4.207, 11.275], [5.42, 8.164, 11.94], [10.417, 3.417, 6.302], [4.815, 8.59, 6.295], [1.112, 9.033, 19.141], [9.85, 0.458, 8.335], [9.97, 9.743, 10.744], [9.805, 3.504, 12.592], [1.752, 1.97, 12.337], [1.742, 7.16, 10.587], [3.967, 4.629, 5.028], [7.546, 1.38, 7.598], [0.984, 8.976, 8.9], [8.641, 10.012, 11.579], [3.644, 0.997, 6.51], [3.87, 9.921, 6.08], [9.304, 4.615, 6.071], [5.542, 1.794, 12.179], [1.226, 3.705, 5.319], [9.014, 5.904, 9.347], [1.899, 0.908, 13.648], [8.76, 9.914, 6.252], [3.258, 1.998, 5.263], [0.276, 10.26, 9.47], [5.58, 9.46, 12.882], [5.847, 2.227, 9.509], [3.227, 4.488, 19.391], [3.6, 3.992, 14.218], [2.073, 2.758, 8.187], [1.387, 7.844, 20.186], [2.796, 8.768, 21.958], [8.48, 2.231, 13.801], [4.449, 4.43, 16.863], [1.043, 7.654, 22.244], [7.986, 7.644, 19.935], [9.692, 1.308, 15.072], [7.221, 4.618, 16.667], [6.916, 1.008, 14.531], [5.835, 2.281, 17.846], [4.213, 2.084, 20.09], [8.235, 1.754, 17.261], [2.423, 1.192, 19.563], [2.765, 6.338, 19.654], [0.567, -0.1, 19.817], [9.794, -0.259, 23.347], [8.043, 3.838, 23.773], [4.542, 3.838, 23.78], [5.893, 4.47, 19.154], [8.045, 1.032, 23.722], [1.046, 9.092, 23.77], [4.61, 7.152, 20.024], [8.994, 9.275, 16.122], [2.99, 2.155, 17.844], [9.793, 8.768, 21.957], [8.042, 9.09, 23.773], [4.543, 6.281, 23.723], [2.795, 4.988, 23.349], [9.791, 0.991, 21.762], [2.796, -0.263, 23.349], [1.041, 6.282, 23.716], [8.336, 2.435, 20.009], [1.04, 1.034, 23.719], [9.47, 1.023, 19.073], [8.267, 5.382, 15.053], [7.104, 3.829, 13.872], [6.294, -0.261, 23.349], [2.796, 3.518, 21.958], [8.042, 2.403, 22.247], [8.279, 5.069, 19.464], [6.29, 3.519, 21.959], [2.795, 0.991, 21.767], [4.544, 9.089, 23.776], [0.049, 2.629, 16.392], [6.288, 6.242, 21.767], [8.291, 10.04, 18.714], [6.291, 8.77, 21.957], [0.921, 2.482, 20.063], [9.793, 6.24, 21.762], [8.042, 7.654, 22.246], [6.292, 4.987, 23.351], [10.061, 4.366, 19.883], [5.571, 9.73, 16.95], [8.451, 8.237, 17.954], [4.363, 7.133, 15.958], [6.459, 0.915, 16.544], [1.046, 3.84, 23.772], [2.795, 6.241, 21.765], [4.547, 1.032, 23.725], [9.527, 3.812, 15.085], [8.045, 6.279, 23.717], [3.39, 2.96, 15.973], [6.498, 6.34, 19.707], [9.795, 3.516, 21.958], [4.544, 7.651, 22.248], [1.045, 2.402, 22.245], [9.795, 4.988, 23.346], [2.552, 9.746, 18.648], [7.537, 3.448, 18.28], [-0.005, 8.323, 18.182], [4.543, 2.401, 22.249], [6.292, 0.993, 21.765], [0.864, 6.472, 16.754], [1.367, 4.424, 13.665], [5.299, 4.894, 13.221], [1.779, 2.006, 14.898], [0.821, 10.27, 13.905], [2.632, 7.154, 17.814], [9.206, 6.544, 16.513], [0.822, 5.564, 19.032], [1.48, 8.851, 16.038], [5.614, 5.912, 16.555], [6.589, 7.044, 17.743], [4.439, 3.351, 18.78], [-0.007, 10.098, 15.708], [3.976, 7.439, 12.109], [8.747, 0.772, 12.521], [1.004, 6.14, 14.543], [1.53, 4.095, 16.182], [9.814, 3.423, 18.1], [4.704, 1.48, 15.434], [6.331, 6.107, 14.861], [5.244, 0.661, 13.566], [0.297, 0.785, 17.305], [3.409, 0.356, 13.534], [3.586, 8.923, 16.666]]}, "run_times": ["melt and quench of 2 cells with the learned potential PET-MAD, 64 runs (168 atoms): 2,435 to 5,540 s each on 4 vCPUs (AMD EPYC, Intel Xeon).", "r²SCAN relaxation, 128 runs (168 atoms): 388 to 6,854 s each on 16 vCPUs (AMD EPYC, Intel Xeon).", "HSE06 single point, 3 runs (168 atoms): 588 to 840 s each on 16 vCPUs (AMD EPYC)."]}